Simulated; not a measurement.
{"formula": "Ca2CuO3", "space_group": "Immm", "property": "relaxed structure and ground state", "method": {"name": "PBE0", "program": "dft", "in_general": "The crystal is relaxed with density functional theory in a plane-wave PAW code, using PBE0, a hybrid functional with a quarter of exact exchange, with spin. DFT starts from a learned potential's guess (PET-MAD or PET-OMat) where that lies near the starting structure, and from the starting structure too where the guess goes far. A few collinear magnetic orders are tried wherever a moment survives, and the relaxation keeps the starting symmetry unless such an order lowers it. All this is at 0 K, for perfectly ordered crystals, without zero-point energy, spin–orbit coupling, a Hubbard U or long-range dispersion forces. Here r²SCAN relaxes each crystal first and searches its magnetic orders. PBE0 then relaxes it again on a coarser k-mesh, and its energy is corrected to the usual mesh by the change that r²SCAN shows between the two. In HSE06, where we tested it, that leaves an error of about 2 meV per atom in an insulator, and up to 20 in a metal. Where both functionals give a crystal no moments and a gap of over 0.15 eV, and r²SCAN shows that the coarser mesh displaces its structure, that is corrected in the same way."}, "structure": {"cell": {"a": 3.255, "b": 3.77, "c": 12.207}, "sites": [["Ca", "4i", 0, 0, 0.3493], ["Cu", "2a", 0, 0, 0], ["O", "2d", 0.5, 0, 0.5], ["O", "4i", 0, 0, 0.1604]], "relaxed_in": "PBE0", "starting_structure": "a measured one from the Crystallography Open Database", "before_relaxation": {"space_group": "Immm", "cell": {"a": 3.259, "b": 3.779, "c": 12.239}, "sites": [["Ca", "4i", 0, 0, 0.35], ["Cu", "2a", 0, 0, 0], ["O", "2d", 0.5, 0, 0.5], ["O", "4i", 0, 0, 0.16]]}}, "values": {"volume_Å3_per_atom": 12.48, "density_g_per_cm3": 4.25, "formation_energy_eV_per_atom": -2.252, "band_gap_eV": 4.08, "least_direct_gap_eV": 4.47, "magnetic_order": "antiferromagnetic", "net_spin_moment_μB_per_formula_unit": 0.0, "largest_atomic_spin_moment_μB": 0.65}, "measured": ["Measured at an unlisted temperature: a = 3.259 Å, b = 3.779 Å and c = 12.239 Å (Teske and Müller-Buschbaum, Zeitschrift für anorganische und allgemeine Chemie, 1971; COD 2002257). The relaxed volume is 0.6% smaller. In the measured cell, the relaxed fractional coordinates put every atom within 0.01 Å of its measured place."], "notes_on_the_results": {"notes": ["Relaxed Ca₂CuO₃: space group Immm, 6 atoms in the primitive cell, 12.48 Å³ per atom, 4.25 g/cm³", "Neighbours: Ca has 7 O (1 at 2.31, 2 at 2.46 and 4 at 2.49 Å). Cu has 4 O (2 at 1.88 and 2 at 1.96 Å) [CuO₄ square]. O1 has 2 Cu at 1.88 Å (180° apart) and 4 Ca at 2.46 Å. O2 has 1 Cu at 1.96 Å and 5 Ca (1 at 2.31 and 4 at 2.49 Å). The shortest Ca–Cu distance is 3.10 Å, Ca–Ca 3.25 Å and Cu–Cu 3.25 Å.", "Formation energy: −2.252 eV per atom, from fcc Ca (space group Fm-3m), fcc Cu (space group Fm-3m) and O₂ molecules.", "Magnetism: antiferromagnetic, with no net moment. Spins are opposed in all of the Cu–Cu pairs at 3.25 Å and in all at 3.77 Å. The spins form alternating (110) layers, 2.5 Å apart. The pairs that O bridges at over 140° are Cu–O–Cu at 3.77 Å (180°), all opposed. The moments within atomic spheres, whose radii are about 0.4 of each atom's shortest bond and so grow with it, are Cu ±0.65, O2 ±0.08 μB. This order is the lowest that a search in r²SCAN found from seven collinear starts. PBE0 didn't give both parallel and opposed spins in states that can be compared, so no energy between orders is given. In r²SCAN itself, the best order with opposed spins lies 84 meV per Cu below parallel spins. The parallel state has little or no gap there.", "r²SCAN had relaxed the crystal to 12.40 Å³ per atom.", "Band gap (PBE0): 4.08 eV, indirect. The least direct gap is 4.47 eV. That is in the zone of the magnetic cell, which is twice as large as the crystal's primitive cell and folds its bands. On this structure r²SCAN's gap is 1.16 eV, and its least direct gap is 1.37 eV."]}, "run_times": {"this_calculation": ["r²SCAN single point, 14 runs: from 4 s (6 atoms, 243 k-points, light settings) to 59 s (12 atoms, 288 k-points, spin-polarised) on 4 vCPUs, summing to 3.2 min.", "r²SCAN single point, 2 runs (12 atoms, 288 k-points, spin-polarised): 9 to 10 s each on 16 vCPUs.", "r²SCAN relaxation, 3 runs: from 12 s (12 atoms, 60 k-points, spin-polarised, 6 steps) to 17 s (6 atoms, 480 k-points, 3 steps) on 4 vCPUs, summing to 45 s.", "PBE0 single point, 3 runs (12 atoms, 36 k-points, spin-polarised): 13 to 21 s each on 16 vCPUs (AMD EPYC), summing to 54 s.", "PBEsol+U single point, 4 runs (12 atoms, 20 k-points, spin-polarised): 3 to 5 s each on 4 vCPUs (AMD EPYC), summing to 16 s.", "PBEsol+U search for the lowest filling of the orbitals, 2 runs (12 atoms, 20 k-points, spin-polarised, light settings): 3 to 6 s each on 4 vCPUs (AMD EPYC).", "PBE0 single point, 3 runs: from 8 s (6 atoms, 72 k-points) to 58 s (12 atoms, 36 k-points, spin-polarised) on 16 vCPUs (AMD EPYC), summing to 1.8 min.", "PBE0 single point, with its SCF unconverged, 2 runs (12 atoms, 36 k-points, spin-polarised): 21 to 49 s each on 16 vCPUs (AMD EPYC).", "PBE0 relaxation (12 atoms, 36 k-points, spin-polarised, 5 steps): 41 s on 16 vCPUs (AMD EPYC).", "r²SCAN single point with band energies, 2 runs (12 atoms, 288 k-points, spin-polarised): 15 s (bands at 151 k-points) and 15 s (bands at 54 k-points) on 16 vCPUs (AMD EPYC).", "PBE0 single point with band energies (12 atoms, 60 k-points, bands at 4 k-points, spin-polarised): 28 s on 16 vCPUs (AMD EPYC).", "Together these used 1.9 vCPU-hours."]}}